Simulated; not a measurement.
{"material": "amorphous Si₈₀P₂₀ oxide", "family": "silicate glasses and oxynitrides", "design": {"base": "Si", "second": "P", "second_percent": 20, "third": null, "third_percent": 0, "fourth": null, "fourth_percent": 0, "nitrogen": 0}, "nominal_atomic_percent": {"O": 67.74, "P": 6.45, "Si": 25.81}, "method": "One cell of this glass, which learned potentials quenched from the melt and DFT then relaxed. One cell's values scatter about the glass's. Springs kept the hot anions from pairing. So fast a quench leaves more disorder than a real glass has, and the composition may really crystallise or unmix. VASP then calculated the cells in r²SCAN+rVV10 at one k-point, without spin. A cell counts as relaxed if no force is over 0.15 eV/Å. A learned potential proposes how the ions follow a strain or a field, and directions in which it slides are pinned. That can leave one cell's modulus a fifth too high. The moduli are Voigt's averages, an upper bound. Neighbours are counted within 1.32 times the cation's usual distance to its three nearest anions, and their means are over the cations. The mean bond length averages each kind of bond's median. The formation energy is from the elements' crystals and molecules, whose runs had their own cutoff and k-meshes, with no correction. The electrons' responses are plain r²SCAN's. The spectrum is of independent electrons on a finer mesh, with the empty bands raised by HSE06's shift. Tauc's line is fitted where α is 30,000 to 200,000 per cm, and no gap is given where it ends well below the cells' lowest transitions. The index is at 633 nm, from ε∞ in a finite field, with that spectrum's dispersion.", "check_against_measurements": {"summary": "Against measurements on dense films and bulk glasses of oxides and oxynitrides, this method's mean error, and its root-mean-square error in a change, were: density 1% low and 5% (45 cases); Young's modulus 18% low and 21% (29 cases); index 1% high and 3% (34 cases); dielectric constant κ 3% low and 37% (76 cases); Tauc gap 13% low and 23% (31 cases, and 1 with no value). Over amorphous materials of all sorts, they were 1% high and 2% for 50 bond lengths, and 1% high and 13% for 53 coordination numbers. No formation energy or thermal conductivity was compared.", "properties": {"density": {"bar": "met", "least_change_taken_as_resolved": "12%"}, "Young's modulus": {"bar": "missed, with an error in a change of 21% (23% among films), against a bar of 11% and 64% for predicting no change", "least_change_taken_as_resolved": "26%"}, "refractive index": {"bar": "missed, with an error in a change of 4.1% among films, against a bar of 3.5% and 19% for predicting no change", "least_change_taken_as_resolved": "7%"}, "dielectric constant κ": {"bar": "missed, with an error in a change of 37% (45% among films), against a bar of 15% and 90% for predicting no change", "least_change_taken_as_resolved": "45%"}, "Tauc gap": {"bar": "missed, with an error in a change of 23%, against a bar of 9% and 39% for predicting no change", "least_change_taken_as_resolved": "26%"}, "mean bond length": {"bar": "missed, with an error in a change of 2.7% among films, against a bar of 2% and 22% for predicting no change", "least_change_taken_as_resolved": "4%"}, "mean coordination number": {"bar": "missed, with an error in a change of 13% (15% among films), against a bar of 10% and 69% for predicting no change", "least_change_taken_as_resolved": "17%"}}}, "atoms_in_the_cell": {"O": 67, "P": 6, "Si": 26}, "density_g_per_cm3": 2.234, "youngs_modulus_gpa": 50.732, "mean_coordination": 4.062, "mean_bond_length_angstrom": 1.613, "formation_energy_ev_per_atom": -2.778, "static_dielectric_constant": 3.893, "refractive_index": 1.466, "tauc_gap_ev": 7.842, "bulk_modulus_gpa": 29.787, "shear_modulus_gpa": 20.858, "electronic_dielectric_constant": 2.126, "hse06_gap_between_levels_at_gamma_ev": 6.407, "failures": [], "structure_from_the_learned_potential": {"cubic_cell_side_angstrom": 11.403, "positions_angstrom": {"O": [[3.555, 4.721, 10.908], [7.733, 4.898, 7.581], [7.08, 10.556, 0.307], [7.647, 11.041, 4.573], [5.22, 0.094, 7.744], [0.87, 5.663, 1.452], [6.576, 2.045, 4.995], [2.928, 9.465, 5.687], [8.914, 4.001, 0.674], [5.367, 6.648, 0.21], [2.132, 7.389, 7.08], [1.539, 1.791, 7.845], [3.494, 9.394, 8.129], [0.878, 9.712, 7.317], [1.18, 5.675, 9.09], [4.221, 6.68, 9.292], [2.943, 4.455, 2.423], [0.053, 2.91, 5.976], [1.172, 8.247, 1.645], [7.724, 5.83, 10.625], [2.457, 1.963, 3.003], [6.893, 9.153, 2.96], [1.152, 5.102, 6.323], [5.078, 9.885, 4.579], [2.416, 3.097, 5.283], [1.811, 2.469, 10.399], [3.207, 8.777, 3.331], [6.684, 2.696, 0.699], [3.632, 5.008, 7.458], [4.933, 2.918, 3.062], [10.235, 5.098, 9.979], [9.051, 2.011, 4.803], [7.927, 3.197, 2.856], [6.886, 5.086, 1.577], [7.79, 0.65, 6.885], [1.427, 0.755, 5.404], [3.731, 2.515, 0.762], [1.996, 6.599, 3.597], [9.694, 9.722, 8.129], [0.75, 4.427, 3.994], [2.922, 11.119, 3.807], [11.041, 6.832, 7.786], [10.123, 7.047, 4.831], [7.605, 6.296, 5.492], [6.43, 2.476, 7.977], [10.802, 0.424, 6.971], [8.218, 6.678, 3.146], [9.281, 4.514, 4.445], [4.168, 1.375, 5.053], [5.744, 0.404, 3.065], [10.168, 9.632, 5.584], [7.685, 7.703, 1.01], [0.596, 8.785, 4.087], [7.547, 9.249, 9.57], [9.488, 8.882, 3.039], [10.454, 2.809, 2.884], [0.28, 7.263, 10.778], [9.626, 7.551, 9.669], [2.986, 0.149, 9.292], [8.021, 7.678, 7.605], [5.264, 10.169, 9.957], [7.179, 0.307, 9.429], [2.818, 7.089, 0.144], [5.682, 6.522, 7.303], [3.914, 2.538, 9.359], [5.654, 4.708, 9.025], [8.1, 3.489, 9.662]], "P": [[1.142, 3.892, 5.401], [9.293, 3.119, 3.691], [3.547, 9.874, 4.36], [6.808, 10.428, 10.29], [4.702, 5.668, 8.196], [7.533, 3.662, 1.372]], "Si": [[8.841, 6.098, 4.499], [8.836, 4.634, 10.545], [2.302, 8.974, 7.125], [8.104, 8.167, 2.504], [6.398, 10.472, 3.706], [6.63, 0.886, 8.005], [8.789, 8.524, 8.762], [3.512, 2.955, 2.282], [3.287, 3.159, 10.76], [4.242, 10.672, 8.776], [1.141, 6.19, 7.576], [6.982, 3.851, 8.571], [2.637, 1.349, 4.498], [2.504, 1.691, 9.126], [3.99, 6.261, 10.863], [1.705, 8.112, 3.144], [10.742, 10.182, 7.005], [7.3, 6.367, 7.055], [7.812, 1.073, 5.331], [1.61, 5.235, 2.829], [5.36, 1.701, 4.011], [10.413, 8.597, 4.369], [6.918, 6.361, 0.509], [1.257, 7.019, 0.572], [10.974, 6.504, 9.48], [0.59, 1.441, 6.594]]}}, "structure_relaxed_by_dft": {"cubic_cell_side_angstrom": 11.39, "positions_angstrom": {"O": [[3.539, 4.724, 10.895], [7.716, 4.896, 7.57], [7.057, 10.544, 0.321], [7.641, 11.027, 4.574], [5.215, 0.078, 7.733], [0.852, 5.663, 1.452], [6.583, 2.049, 4.999], [2.94, 9.484, 5.69], [8.905, 3.989, 0.67], [5.361, 6.64, 0.202], [2.126, 7.386, 7.041], [1.53, 1.787, 7.839], [3.478, 9.374, 8.132], [0.871, 9.709, 7.304], [1.194, 5.676, 9.076], [4.212, 6.675, 9.274], [2.937, 4.455, 2.407], [0.053, 2.911, 5.96], [1.16, 8.242, 1.649], [7.714, 5.807, 10.605], [2.461, 1.966, 2.998], [6.898, 9.14, 2.952], [1.154, 5.091, 6.309], [5.075, 9.873, 4.56], [2.421, 3.097, 5.282], [1.804, 2.465, 10.404], [3.204, 8.763, 3.34], [6.681, 2.677, 0.715], [3.602, 5.009, 7.453], [4.931, 2.932, 3.077], [10.228, 5.077, 9.953], [9.052, 2.008, 4.792], [7.933, 3.2, 2.854], [6.881, 5.073, 1.571], [7.794, 0.646, 6.888], [1.43, 0.757, 5.4], [3.75, 2.519, 0.758], [1.986, 6.59, 3.594], [9.678, 9.712, 8.13], [0.749, 4.417, 3.99], [2.93, 11.108, 3.797], [11.026, 6.815, 7.766], [10.124, 7.034, 4.824], [7.6, 6.296, 5.479], [6.412, 2.466, 7.962], [10.774, 0.43, 6.955], [8.225, 6.66, 3.13], [9.278, 4.502, 4.447], [4.17, 1.371, 5.059], [5.748, 0.417, 3.063], [10.141, 9.622, 5.582], [7.689, 7.686, 0.999], [0.607, 8.783, 4.104], [7.536, 9.24, 9.579], [9.493, 8.867, 3.031], [10.456, 2.813, 2.88], [0.27, 7.256, 10.761], [9.604, 7.526, 9.651], [2.987, 0.154, 9.286], [7.982, 7.679, 7.606], [5.257, 10.147, 9.952], [7.161, 0.3, 9.429], [2.808, 7.093, 0.145], [5.657, 6.5, 7.279], [3.902, 2.546, 9.342], [5.633, 4.701, 9.004], [8.084, 3.472, 9.643]], "P": [[1.147, 3.887, 5.393], [9.296, 3.115, 3.686], [3.548, 9.866, 4.355], [6.793, 10.413, 10.293], [4.682, 5.66, 8.18], [7.529, 3.65, 1.374]], "Si": [[8.84, 6.087, 4.491], [8.831, 4.612, 10.525], [2.296, 8.971, 7.109], [8.106, 8.153, 2.495], [6.398, 10.462, 3.692], [6.622, 0.876, 7.999], [8.768, 8.516, 8.76], [3.52, 2.957, 2.278], [3.282, 3.16, 10.75], [4.235, 10.649, 8.772], [1.149, 6.182, 7.556], [6.964, 3.842, 8.553], [2.641, 1.343, 4.491], [2.491, 1.69, 9.123], [3.978, 6.263, 10.849], [1.702, 8.107, 3.146], [10.718, 10.174, 7.0], [7.279, 6.366, 7.039], [7.816, 1.069, 5.33], [1.603, 5.226, 2.823], [5.363, 1.709, 4.017], [10.407, 8.59, 4.37], [6.911, 6.349, 0.502], [1.245, 7.018, 0.573], [10.963, 6.491, 9.46], [0.58, 1.442, 6.586]]}}, "run_times": ["melt and quench on the learned potential PET-MAD-S 1.6, 4 runs (96 to 103 atoms): 3,487 to 7,822 s each on 4 vCPUs (AMD EPYC, Intel Xeon).", "r²SCAN+rVV10 relaxation in VASP, 6 runs (96 to 103 atoms): 366 to 611 s each on 16 vCPUs (AMD EPYC, Intel Xeon).", "r²SCAN response to a field in VASP, 4 runs (96 to 99 atoms): 1,470 to 1,872 s each on 16 vCPUs (AMD EPYC).", "r²SCAN response to a field in VASP (again, by damped steps, as the Born charges had missed their sum rule), 2 runs (96 to 99 atoms): 2,274 to 2,673 s each on 16 vCPUs (AMD EPYC).", "r²SCAN+rVV10 force constants in VASP, 4 runs (96 to 99 atoms): 556 to 761 s each on 16 vCPUs (AMD EPYC, Intel Xeon).", "r²SCAN+rVV10 elastic constants in VASP, 6 runs (96 to 103 atoms): 757 to 1,078 s each on 16 vCPUs (AMD EPYC, Intel Xeon).", "HSE06 levels in VASP, 4 runs (96 to 99 atoms): 127 to 220 s each on 16 vCPUs (AMD EPYC, Intel Xeon).", "r²SCAN optical spectrum in VASP, 4 runs (96 to 99 atoms): 426 to 632 s each on 16 vCPUs (AMD EPYC, Intel Xeon).", "melt and quench on the learned potential PET-MAD-S 1.6 (with VASP's single points, to correct its pressure), 2 runs (96 atoms): 4,314 to 6,016 s each on 4 vCPUs (AMD EPYC)."]}